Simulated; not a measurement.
{"formula": "GdAlO3", "space_group": "R-3c", "property": "surface energy and band edges", "of": {"face": "(1 1 -2 0)", "termination": "2 O, with O at 0.80 Å beneath it as cut"}, "method": {"name": "r²SCAN on a slab, with HSE06 for the band edges that are marked so", "program": "dft", "known_error": "Magnets with a gap are untested, and on ten faces of other crystals ionisation energies were on average 0.8 eV too low in r²SCAN and 0.4 eV off in HSE06, and up to 1.7 and 1.1 too low."}, "notes": ["The slab was started in the crystal's magnetic order, and no other was tried at the face.", "The band edges are the crystal's own, and leave out the face's states in the gap.", "The moments are sizes, for each element's outermost atoms, however deep those lie. Each is within a sphere whose radius is about 0.4 of its atom's shortest bond, so a change in that bond at the face changes the value by that alone.", "The cut breaks 15.4 Gd–O (2.30 to 2.64 Å) and 10.3 Al–O (1.89 Å) bonds per nm², for the two new faces together.", "The slab's atoms weren't shaken in DFT, so any distortion that orders the orbitals at the face may have been missed. In our tests with a U on six faces whose ions have a choice of orbitals, shaking lowered two surface energies, by 12 and 23%.", "The slab is bare and stoichiometric. A learned potential (PET-OMat, with Tb for Gd) chose its cut and starting positions, from which r²SCAN relaxed it, with its middle held. A reconstruction may have been missed.", "The remaining notes are on the crystal's structure and ground state.", "The gap in r²SCAN is typically 20 to 30% too narrow, by our tests.", "r²SCAN can choose the wrong magnetic order, or give one to a crystal that really has none."], "caution": "Some of these results are doubtful; see the notes after them.", "structure": {"cell": {"a": 5.29, "c": 12.74}, "sites": [["Gd", "6a", 0, 0, 0.25], ["Al", "6b", 0, 0, 0], ["O", "18e", 0.4347, 0, 0.25]], "relaxed_in": "r²SCAN", "starting_structure": "a calculated one from the Open Quantum Materials Database", "slab": {"atoms": 60, "thickness_A": 15.9, "surface_cell": {"a": 5.23, "b": 7.44, "gamma": 90.9}}}, "values": {"surface_energy_J_per_m2": 1.57, "ionisation_energy_eV": 7.04, "electron_affinity_eV": 2.51, "ionisation_energy_hse06_eV": 7.75, "electron_affinity_hse06_eV": 1.19, "gap_at_face_eV": 4.21, "filled_surface_states_above_valence_top_eV": 0.32, "tensile_surface_stress_averaged_over_directions_N_per_m": 2.6, "outer_atoms_move_out_from_slab_middle_A": {"O": -0.19}, "moment_within_spheres_of_topmost_atoms_μB": {"Gd": 6.84}, "their_moment_within_spheres_in_the_crystal_μB": {"Gd": 6.87}}, "ground_state": {"method": "r²SCAN", "program": "dft", "energy_above_hull_meV_per_atom": 10, "magnetic_order": "antiferromagnetic"}, "notes_on_the_results": {"notes": ["Relaxed in a learned potential, the crystal itself gains a little by distorting, which may have lowered this surface energy by up to 0.11 J/m².", "The remaining notes are on the crystal's structure and ground state.", "The crystal lies 10 meV per atom above another structure of this formula, a measured one (COD 2014561) in space group Pnma."]}, "run_times": {"this_property": ["The learned potential PET-OMat, first guess at the structure, which DFT may not use (10 atoms): 11 s on 4 vCPUs (AMD EPYC).", "The learned potential PET-OMat, screening and relaxations of candidate slabs, 3 runs (at most 96 atoms): from 50 s (1 face) to 5.2 min (13 faces) on 16 vCPUs, summing to 8.0 min.", "r²SCAN relaxation in a fixed cell, 5 runs (spin-polarised, cell with vacuum): from 43 s (40 atoms, 12 k-points, 5 steps) to 94 s (60 atoms, 8 k-points, 9 steps) on 16 vCPUs (AMD EPYC), summing to 5.7 min.", "r²SCAN single point, 8 runs (spin-polarised): from 16 s (20 atoms, 72 k-points) to 56 s (60 atoms, 12 k-points, cell with vacuum) on 16 vCPUs (AMD EPYC), summing to 4.1 min.", "r²SCAN single point, 2 runs (10 atoms, 120 k-points, spin-polarised): 21 to 24 s each on 4 vCPUs (AMD EPYC).", "r²SCAN single point with band energies, 2 runs (60 atoms, 12 k-points, spin-polarised, cell with vacuum): 95 s (bands at 29 k-points) and 97 s (bands at 22 k-points) on 16 vCPUs (AMD EPYC).", "r²SCAN single point with band energies (10 atoms, 4×4×4 k-mesh, bands at 1 k-point, spin-polarised): 10 s on 4 vCPUs (AMD EPYC).", "HSE06 single point with band energies (10 atoms, 4×4×4 k-mesh, bands at 3 k-points, spin-polarised): 18 s on 16 vCPUs (AMD EPYC).", "HSE06 single point, 2 runs (40 atoms, 6 k-points, spin-polarised, cell with vacuum): 68 s to 1.7 min each on 16 vCPUs (AMD EPYC).", "Together these used 6.5 vCPU-hours.", "These runs were for 3 cuts of its faces together."]}}